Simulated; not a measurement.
{"formula": "InVO4", "space_group": "P2/c", "property": "point defect", "of": {"defect": "Mg on In's site"}, "method": {"name": "DD-RSH-CAM supercell at one k-point, with the atoms held where r²SCAN left them after a search in PBEsol, and corrected for its size", "program": "VASP 6.6.1, with our DFT code for the band gap and the permittivities, and pydefect 0.10.1 for the correction", "known_error": "Four deep acceptors' levels were 0.4 to 1.2 eV deeper than measured."}, "notes": ["Charges from +1 to −1 were calculated, in a supercell of 96 atoms whose images lie 11.0 Å apart. There, at one mean-value k-point, away from Γ, VASP relaxed nine defect structures with PBEsol, and then, with r²SCAN, the best at each charge that the defect held. A relaxation stops, often at its first step in the second functional, once it is predicted to gain under 4 meV more in the first or 8 meV in the second, and that gain is counted. One that runs out of steps may have up to 50 meV left. The size correction (after Kumagai and Oba) uses a static permittivity of 19 to 47 by axis.", "VASP then ran DD-RSH-CAM on three of the defect's structures and on the perfect cell, with the atoms held. Those are the states that were stable in r²SCAN or might become so, and the hybrid hasn't tested any other charge. The valence-band top is the perfect cell's highest level, moved by r²SCAN's step from its k-point to the true top, and the gap of 3.9 eV is DD-RSH-CAM's by our DFT code. DD-RSH-CAM's share of exact exchange falls from 100% at short range to 16% at long range, which is the inverse of the crystal's electronic permittivity, and is half way between at 0.3 Å. Where a band edge is made of d levels whose shell isn't full, DD-RSH-CAM's gap can be far too wide: by 1 to 3 eV in the monoxides from MnO to NiO (Liu et al., 2020, J. Phys.: Condens. Matter 32, 015502). In our tests it is 0.7 eV too wide in TiO₂, whose shell is empty, and in LiCoO₂, whose cobalt has no moment, it is 6.5 eV where HSE06 gives 4.2.", "This Mg has no valence electron left to give once the defect's charge is −1, so at +1 the further holes are on the host's atoms. Only the nearest neighbours are listed, so longer bonds may be left out.", "The remaining notes are on the crystal's structure and ground state.", "A real form can lie above another if it is made at high pressure or temperature. DFT can also misrank two forms, as r²SCAN puts rutile above anatase, and hcp Co above bcc.", "The gap in r²SCAN is typically 20 to 30% too narrow, by our tests."], "caution": "Some of these results are doubtful; see the notes after them.", "structure": {"cell": {"a": 4.737, "b": 5.632, "c": 4.942, "beta": 92.15}, "sites": [["In", "2e", 0, 0.2005, 0.25], ["V", "2f", 0.5, 0.6809, 0.25], ["O", "4g", 0.2515, 0.1235, 0.611], ["O", "4g", 0.2897, 0.4032, 0.0441]], "relaxed_in": "r²SCAN", "starting_structure": "a calculated one from the Materials Project"}, "values": {"host_band_gap_eV": 3.87, "stable_charges": [1, 0, -1], "transition_levels": [{"charges": "+1/0", "above_valence_band_eV": 1.09, "below_conduction_band_eV": 2.78}, {"charges": "0/-1", "above_valence_band_eV": 1.48, "below_conduction_band_eV": 2.39}]}, "ground_state": {"method": "r²SCAN", "program": "our DFT code", "energy_above_hull_meV_per_atom": 57, "magnetic_order": "none"}, "notes_on_the_results": {"notes": ["As the Fermi level rises through the gap, the defect's charge goes from +1 to 0, then −1. (+1/0) lies 1.09 eV above the valence-band top and 2.78 eV below the conduction-band bottom. (0/−1) lies 1.48 eV above the valence-band top and 2.39 eV below the conduction-band bottom.", "Counting from the valence-band top, the study from r²SCAN's energies, in HSE06's gap of 3.0 eV, has (+1/−1) at 0.53 eV. That puts (+1/−1) 2.51 eV below HSE06's conduction-band bottom.", "At a charge of −1, it has 6 O at 2.05 to 2.23 Å, where In had 6 O at 2.08 to 2.30 Å. At a charge of 0, with one unpaired electron and 64% of the atoms' spin on one O, it has 6 O at 2.04 to 2.21 Å, where In had 6 O at 2.08 to 2.30 Å. At a charge of +1, it has 5 O at 2.01 to 2.16 Å, where In had 6 O at 2.08 to 2.30 Å (of which 1 O is now 2.84 Å away), and lies 0.3 Å off the site, and two O have formed a bond of 1.55 Å.", "At a charge of 0, DD-RSH-CAM leaves a force of 1.4 eV/Å, net of any in the perfect cell, on an atom, so that state might gain up to some tenths of an eV by relaxing.", "The remaining notes are on the crystal's structure and ground state.", "The crystal lies 57 meV per atom above another structure of this formula, a measured one (COD 2106117) in space group Cmcm."]}, "run_times": {"this_property": ["Our DFT code, r²SCAN DFPT permittivity and Born charges with their ground state (12 atoms, 108 k-points, further k-points of its own for the field's response): 19 s on 16 vCPUs (AMD EPYC).", "Our DFT code, RPA@r²SCAN dielectric matrix at one q-point with its ground state (12 atoms, 4 k-points, 1,183 empty bands, 150 eV screening cutoff): 30 s on 16 vCPUs (AMD EPYC).", "Our DFT code, DD-RSH-CAM single point (12 atoms, 72 k-points): 40 s on 16 vCPUs (AMD EPYC).", "Our DFT code, DD-RSH-CAM's screened stand-in single point with band energies (12 atoms, 72 k-points, bands at 2 k-points): 63 s on 16 vCPUs (AMD EPYC).", "Our DFT code, r²SCAN single point (12 atoms, 72 k-points): 10 s on 4 vCPUs (AMD EPYC).", "Our DFT code, HSE06 single point with band energies (12 atoms, 72 k-points, bands at 2 k-points): 41 s on 16 vCPUs (AMD EPYC).", "Our DFT code, r²SCAN single point with band energies (12 atoms, 160 k-points, bands at 4 k-points): 9 s on 4 vCPUs (AMD EPYC).", "Our DFT code, r²SCAN DFPT Γ-point phonons, permittivity and Born charges with their ground state (12 atoms, 108 k-points, further k-points of its own for the field's response): 29 s on 16 vCPUs (AMD EPYC).", "pydefect, finite-size charge corrections, 18 runs: 1 to 3 s each on 4 vCPUs, summing to 39 s.", "Its runs, timed or not, include those on the perfect crystal, and the semilocal search for the defect's structures."]}}